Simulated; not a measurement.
{"formula": "YWN3", "space_group": "C2/c", "property": "point defect", "of": {"defect": "interstitial H"}, "method": {"name": "r²SCAN supercell at one k-point, searched from several starting structures in PBEsol, corrected for its size, and set against HSE06's band edges", "program": "VASP 6.6.1, with our DFT code for the band edges and the permittivity, and pydefect 0.10.1 for the correction", "known_error": "This sort of defect wasn't checked systematically, but donors' levels deeper than 0.1 eV were 0.4 eV from measured ones on average, and anion vacancies' 0.6 eV; formation energies were 0.5 eV off for Schottky and Frenkel pairs, nearly all in halides, and a like calculation of neutral oxygen vacancies was 0.8 eV off."}, "notes": ["Charges from +1 to −1 were calculated, in a supercell of 60 atoms whose images lie 9.5 Å apart. There, at one mean-value k-point, away from Γ, VASP relaxed eleven defect structures with PBEsol, and then, with r²SCAN, the best at each charge that the defect held. A relaxation stops, often at its first step in the second functional, once it is predicted to gain under 4 meV more in the first or 8 meV in the second, and that gain is counted. One that runs out of steps may have up to 50 meV left. The size correction (after Kumagai and Oba) uses a static permittivity of 13.3 to 17.0 by axis.", "The remaining notes are on the crystal's structure and ground state.", "The gap in r²SCAN is typically 20 to 30% too narrow, by our tests."], "caution": "Some of these results are doubtful; see the notes after them.", "values": {"host_band_gap_eV": 3.38, "stable_charges": [1, 0, -1], "transition_levels": [{"charges": "+1/0", "above_valence_band_eV": 2.67, "below_conduction_band_eV": 0.71, "kind": "electron localised at the defect"}, {"charges": "0/-1", "above_valence_band_eV": null, "below_conduction_band_eV": null}], "formation_energy_with_fermi_level_at_valence_band_top_eV": {"+1": -1.25, "0": 1.42, "-1": 4.42}, "formation_energy_with_fermi_level_in_mid_gap_eV": 0.43, "growth_for_these_energies": {"favours_the_defect": "most", "chemical_potentials_from_elements_at_0_K_eV": {"H": -0.71}, "in_equilibrium_with": ["H₂ gas at 1000 K and 1 bar"]}, "unpaired_electrons": {"+1": 0, "0": 1, "-1": 0}, "capture_of_a_carrier": {"charge_before": 0, "captures": "hole", "zero_phonon_line_eV": 2.67, "relaxation_energy_eV": 0.37, "mean_phonon_energy_meV": 86, "huang_rhys_factor": 4.3, "classical_barrier_to_nonradiative_capture_eV": 3.59, "emission_peak_if_radiative_eV": 2.3, "emission_width_at_300_K_eV": 0.43}}, "structure": {"cell": {"a": 10.997, "b": 9.484, "c": 6.237, "beta": 111.24}, "sites": [["Y", "4e", 0, 0.0893, 0.25], ["Y", "4e", 0, 0.7059, 0.25], ["W", "8f", 0.2091, 0.4093, 0.2321], ["N", "8f", 0.1112, 0.1097, 0.6535], ["N", "8f", 0.133, 0.2417, 0.154], ["N", "8f", 0.143, 0.5011, 0.4436]], "relaxed_in": "r²SCAN", "starting_structure": "a calculated one from the Materials Project"}, "ground_state": {"method": "r²SCAN", "program": "our DFT code", "energy_above_hull_meV_per_atom": 14, "magnetic_order": "none"}, "notes_on_the_results": {"notes": ["Aligned by the mean electrostatic potential, HSE06's valence-band top lies 0.44 eV below r²SCAN's, and its conduction-band bottom 0.25 eV above r²SCAN's, whose gap is 2.69 eV with the supercell's settings. These values leave out spin–orbit coupling, which narrows the ground state's gap by 0.02 eV. Unless it is said below, a deep level stays put while those edges move, so its depth changes by that edge's shift.", "At the level (+1/0) the electron is localised on and around one W (one with 4 N neighbours). Its energy is taken from the orbital that it fills, in the distorted cell with that orbital empty, since r²SCAN would spread it out, and moves with the conduction-band bottom from r²SCAN to HSE06. The level (0/−1) isn't settled, since if the localised electron comes out too deep, it comes out too near the conduction band. The crossing (+1/−1) doesn't depend on that, and lies 2.84 eV above the valence-band top.", "At a charge of +1, it has 1 N at 1.04 Å. At a charge of −1, it has 2 W at 1.89 to 2.26 Å, 1 Y at 2.12 Å and 2 N at 2.15 to 2.24 Å. At a charge of 0 the defect has the localised electron. 43% of its orbital is on one W, with 21% on another W nearby. The first W's 4 bonds to N, of 1.80 to 1.90 Å, lengthen by between 0.01 and 0.04 Å. Farther out, one H at 2.52 Å moves most, by 0.13 Å.", "At a charge of 0 the defect can capture a hole from the valence-band top, which frees 2.67 eV. The atoms then move, by 1.4 amu^½ Å in mass-weighted distance, and give 0.37 eV to phonons, so the emission peaks at 2.30 eV. Of that relaxation, 0.16 eV is the correction for the cell's size, mostly for the ions' polarisation beyond it. The motion and its forces are only those within the cell. By the forces that set off that motion, the phonons' mean energy is 86 meV, and so the Huang–Rhys factor is 4.3. That makes the band 0.42 eV wide at half its height in the cold, and 0.43 eV at 300 K. The two states' parabolas cross 3.6 eV up, which is the classical barrier to capture without light. Any error in HSE06's gap passes into these energies. Stiff modes rule the phonons' mean energy, so the Huang–Rhys factor is a lower bound. In our tests in GaN, this method's emission peaks were 0.15 to 0.9 eV too low.", "These numbers aren't settled, and are only for information. Counted from the valence-band top, the runs put the level (0/−1) at 3.01 eV.", "H₂ is taken as no richer than at 1000 K and 1 bar, and all else is at 0 K. With the Fermi level less than 1.25 eV above the valence-band top its energy is below zero, so it would form until it had pushed the Fermi level back.", "The charge 0 is stable by only 0.17 eV, which is within this method's error, so it may not be stable at all. Only its likeliest places were calculated, so a lower one may have been missed. Only the nearest neighbours are listed, so longer bonds may be left out. HSE06 often makes so wide a gap too narrow, by a few tenths of an eV or, in the widest, by over 2 eV, so levels may lie further from one edge or both than is given, and one just inside the true gap may be missed. The edges' error also passes into the formation energies of charged states, and of those with a shallow or localised carrier.", "The remaining notes are on the crystal's structure and ground state.", "The crystal lies 14 meV per atom above another structure of this formula, one from our own calculations in space group Pnma."]}, "run_times": {"this_property": ["Our DFT code, r²SCAN single point (20 atoms, 36 k-points): 11 s on 4 vCPUs (Intel Xeon 6975P-C).", "Our DFT code, HSE06 single point with band energies (20 atoms, 36 k-points, bands at 7 k-points): 3.3 min on 16 vCPUs (AMD EPYC).", "Our DFT code, r²SCAN single point with band energies (20 atoms, 75 k-points, bands at 4 k-points): 19 s on 4 vCPUs (Intel Xeon Platinum 8488C).", "Our DFT code, r²SCAN DFPT Γ-point phonons, permittivity and Born charges with their ground state (20 atoms, 48 k-points, further k-points of its own for the field's response): 5 s on one H100 GPU.", "pydefect, finite-size charge corrections, 17 runs: 2 to 4 s each on 4 vCPUs (AMD EPYC), summing to 50 s.", "Its runs, timed or not, include those on the perfect crystal, and any on an element, but not those behind its hull of competing phases."]}}